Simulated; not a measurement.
{"formula": "La4RuIn12", "space_group": "Im-3m", "property": "Mössbauer parameters", "of": {"nucleus": "99Ru"}, "method": {"name": "r²SCAN", "program": "dft", "known_error": "In our tests its isomer shifts missed 11 measured ones by 0.06 mm/s on average, of a range of 1.9."}, "notes": ["The parameters are for atoms at rest. Velocities are for the γ ray of 89.4 keV.", "The isomer shift is against Ru metal, from the density at the nucleus by a straight line that is fitted to the measured shifts of 11 sites. Four of those are complex ions, which we calculated in salts of our own choice."], "values": {"sites": {"Ru": {"isomer_shift_mm_per_s": -0.67, "quadrupole_coupling_mm_per_s": 0}}}, "structure": {"cell": {"a": 9.578}, "sites": [["La", "8c", 0.25, 0.25, 0.25], ["Ru", "2a", 0, 0, 0], ["In", "12d", 0.25, 0, 0.5], ["In", "12e", 0.2795, 0, 0]], "relaxed_in": "r²SCAN", "starting_structure": "a guess, made by putting other elements into another crystal's structure, and relaxing or resizing it with learned potentials"}, "ground_state": {"method": "r²SCAN", "program": "dft", "energy_above_hull_meV_per_atom": 0, "magnetic_order": "none"}, "notes_on_the_results": {"notes": ["By Löwdin's projections, Ru's d orbitals hold 7.62 electrons. These counts move charge from anions to cations, so they compare only between sites with like neighbours, and to about 0.03 electron."]}, "run_times": {"this_property": ["r²SCAN single point with electric field gradients (17 atoms, 8×8×8 k-mesh): 13 s on 16 vCPUs (AMD EPYC).", "r²SCAN single point with electric field gradients (17 atoms, 6×6×6 k-mesh): 23 s on 4 vCPUs (AMD EPYC).", "r²SCAN single point (17 atoms, 8×8×8 k-mesh): 21 s on 16 vCPUs (AMD EPYC).", "Together these used 11 vCPU-minutes."]}}